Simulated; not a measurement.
{"formula": "TaCr3Ga2C2", "space_group": "P3m1", "property": "optical response and colour of a metal", "method": {"name": "r²SCAN", "program": "dft", "known_error": "In our tests on 21 metals, its reflectance near 633 nm missed the measured one by 4 percentage points in the median, but by 19 to 28 in copper, TiN and AuAl₂, and in an earlier test by 38 in VN."}, "notes": ["The spectrum is that of independent particles, without local fields or spin–orbit coupling. The free electrons' damping isn't calculated, but taken as 0.1 eV. The transitions between bands are smeared by 0.1 eV, and their lifetimes, which would smooth peaks and dips, are left out.", "A reflectance is a flat surface's at normal incidence, and the colour is that of its mirror reflection in daylight. They and ε are means over polarisations. The film is free-standing and has that mean ε, and the sunlight is AM1.5G. The sphere is far smaller than the wavelength, and a value for a range is a mean over photon energy. The dip is the lowest clear local minimum from 390 to 750 nm, and its place is only rough.", "These are the figures of the magnetic order that is given, and can change much with that order. The plasma energy and colour can be far off if the moments are false.", "The lowest plasmon is taken as the first energy at which ε₁ rises through zero with an ε₂ under 2, or under 5 if that zero is sharp. The strongest peak of energy loss can lie far higher. Over 8 eV ε₁ often grazes zero, so the plasmon can be many eV wide, and another zero could have counted. Its energy hasn't been tested against measurement.", "The remaining notes are on the crystal's structure and ground state.", "r²SCAN puts the magnetic metals Cr, Fe and Co too low in energy beside many of their compounds, so one that has been made can seem unstable, most of all where that element is among its competing phases.", "r²SCAN can give a metal moments that are too large, or that the real one lacks, and can choose the wrong order."], "caution": "The crystal's structure or ground state is in some doubt; see the notes after the results.", "values": {"unscreened_plasma_energy_of_free_electrons_eV": 2.61, "least_unscreened_plasma_energy_over_polarisations_eV": 1.02, "polarisation_of_plasmon_and_onset": "across c", "lowest_plasmon_eV": 19.36, "interband_onset_eV": null, "reflectance_percent": {"450 nm": 48, "550 nm": 53, "633 nm": 51, "650 nm": 49}, "permittivity_at_633_nm": {"ε1": 10, "ε2": 22}, "dip_in_reflectance": {"wavelength_nm": 690, "reflectance_percent": 47}, "interband_ε2": {"0.5 eV": 33, "0.75 eV": 38, "1 eV": 43, "1.25 eV": 32, "1.5 eV": 25, "2 eV": 23, "3 eV": 15, "5 eV": 14}, "colour_CIELAB": {"L*": 77, "a*": -1, "b*": 4, "C*": 4}, "sunlight_absorbed_by_an_opaque_piece_percent": 46, "daylight_through_a_10_nm_film_percent": 21, "width_of_hyperbolic_range_eV": 0.0, "absorption_of_a_small_sphere_in_water_um2_per_um3": {"400 to 700 nm": 12, "700 to 1350 nm": 4.7}, "mean_interband_ε2_from_800_to_2500_nm": 35}, "structure": {"cell": {"a": 3.008, "c": 12.812}, "sites": [["Ta", "1a", 0, 0, 0], ["Cr", "1a", 0, 0, 0.3374], ["Cr", "1b", "1/3", "2/3", 0.4966], ["Cr", "1b", "1/3", "2/3", 0.8205], ["Ga", "1a", 0, 0, 0.6588], ["Ga", "1b", "1/3", "2/3", 0.1735], ["C", "1c", "2/3", "1/3", 0.4169], ["C", "1c", "2/3", "1/3", 0.8955]], "relaxed_in": "r²SCAN", "starting_structure": "a calculated one from the Open Quantum Materials Database"}, "ground_state": {"method": "r²SCAN", "program": "dft", "energy_above_hull_meV_per_atom": 49, "magnetic_order": "ferrimagnetic", "kind_of_order_is_decided_in_this_method": false}, "notes_on_the_results": {"notes": ["The free electrons' plasma energy is 2.61 eV (3.1 across c and 1.0 along c). The plasmon is given for light polarised across c, where the crystal conducts best. That polarisation's ε₁ first rises through zero at 0.42 eV, but with an ε₂ of 44 that is too damped to count as a plasmon. The lowest zero that is sharp, or has little loss, is the plasmon at 19.36 eV.", "Up to 8 eV, the mean ε₂ of the transitions between bands has local peaks of 44 at 1.0 eV, 24 at 2.1 eV and 16 at 4.7 eV. For light polarised across c, the ε₂ of the transitions between bands is already over 1 at 0.3 eV, the lowest energy that is looked at, so no onset is given. A clear window, in which it stays under 1 just above the plasmon, is looked for only where the plasmon lies under 5 eV.", "At 633 nm, depending on the polarisation, it reflects 52% across c and 47% along c, a contrast of 5 points.", "The absorption of a small sphere of it in water has no strong, clear peak between 0.5 and 5 eV, but rises to 37 μm² per μm³ by 5 eV. The sphere's plasmon needs ε₁ near −3.5 and a small ε₂.", "From 4.71 eV to 4.96 eV, ε₁ is negative for one polarisation and positive for another, and that is the widest of several such stretches. But to count as hyperbolic it has to be larger in size than ε₂ in both, and no such range is 0.05 eV wide. Within that stretch it comes nearest at 4.78 eV, where ε is −0.59 + 15i across c and 0.74 + 17i along c.", "The remaining notes are on the crystal's structure and ground state.", "The magnetic order is undecided, since the lowest states are too close to rank with confidence."]}, "run_times": {"this_property": ["r²SCAN single point with independent-particle optics (8 atoms, 1,156 k-points, 99 bands, k·p interpolation between the k-points, spin-polarised): 65 s on 16 vCPUs (AMD EPYC)."]}}